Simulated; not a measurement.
{"formula": "Y2Ni4CuGa3", "space_group": "P-4m2", "property": "orbital make-up of the electronic states", "method": {"name": "r²SCAN, with Löwdin's projections of the states", "program": "our DFT code", "known_error": "In our tests on 61 crystals, our DFT code and VASP agreed within 0.05 eV on a centre and 1 point on a share nine times in ten, but another choice of orbitals often changes a share by 10 to 60% of itself, and typically moves a centre by 0.1 eV, or by 0.3 for an early metal's d and 0.7 for a metal's p."}, "notes": ["Our DFT code projects the states on free atoms' orbitals, made orthogonal by Löwdin's method, and our own script averages over energy, so counts and shares are approximate.", "A shell's centre is the mean energy of the middle 80% of its filled states, over all its element's atoms, and its marks are the means around their 10% and 90% points. Its count includes its share of the bonds, so a formally empty shell has one too.", "Energies are from the Fermi level, and states are counted down to −12 eV, or −17 for Y 4d, Ga 4s and Ga 4p. A shell may have gaps between its marks, so its centre is a mean and needn't be a level. Weight in a distant band can pull a mark far out, and the centre too.", "Densities of states are of both spins, and are converged to about 5%, except beside narrow peaks and in dips. Those at the Fermi level are averaged over about 0.1 eV, so beside a steep edge they take in its tail.", "The rest of the states lies in shells that aren't named, such as most elements' outer s, or in no orbital, as between the atoms. Most metals' empty p shells aren't projected on, so their neighbours' counts and shares take in part of that weight.", "The d shell of Y is wide enough to take in part of the neighbours' states, so its weight in the filled states and at the Fermi level can be too high."], "values": {"filled_shells": {"Y 4d": {"electrons_per_atom": 2.1, "centre_eV": -2.63, "lower_mark_eV": -6.6, "upper_mark_eV": -0.4}, "Ni 3d": {"electrons_per_atom": 8.9, "centre_eV": -1.98, "lower_mark_eV": -3.3, "upper_mark_eV": -1.1}, "Cu 3d": {"electrons_per_atom": 9.7, "centre_eV": -3.22, "lower_mark_eV": -4.0, "upper_mark_eV": -1.6}, "Ga 4s": {"electrons_per_atom": 1.3, "centre_eV": -6.98, "lower_mark_eV": -8.7, "upper_mark_eV": -2.6}, "Ga 4p": {"electrons_per_atom": 2.5, "centre_eV": -3.01, "lower_mark_eV": -5.5, "upper_mark_eV": -0.7}}, "states_at_the_fermi_level_per_eV_per_atom": 0.59, "mean_states_per_eV_per_atom_in_ranges_from_the_fermi_level": {"−1.5 to 0 eV": 0.88, "−0.3 to 0 eV": 0.5, "0 to 0.3 eV": 0.67, "0 to 1.5 eV": 0.57}, "shares_at_the_fermi_level_percent": {"Ni 3d": 36, "Ga 4p": 24, "Y 4d": 24, "Ga 4s": 2, "Cu 3d": 2, "the rest": 12}, "states_at_the_fermi_level_per_eV_per_atom_of_its_element": {"Y 4d": 0.7, "Ni 3d": 0.53, "Cu 3d": 0.13, "Ga 4s": 0.042, "Ga 4p": 0.47}}, "structure": {"cell": {"a": 3.867, "c": 10.462}, "sites": [["Y", "2g", 0, 0.5, 0.2586], ["Ni", "1a", 0, 0, 0], ["Ni", "1b", 0.5, 0.5, 0], ["Ni", "2g", 0, 0.5, 0.6397], ["Cu", "1c", 0.5, 0.5, 0.5], ["Ga", "1d", 0, 0, 0.5], ["Ga", "2g", 0, 0.5, 0.868]], "relaxed_in": "r²SCAN", "starting_structure": "a calculated one from the Alexandria database"}, "ground_state": {"method": "r²SCAN", "program": "our DFT code", "energy_above_hull_meV_per_atom": 43, "magnetic_order": "none"}, "notes_on_the_results": {"notes": ["Within 1.5 eV of the Fermi level the density of states, per eV and atom and averaged over about 0.1 eV, is highest (3.07) at the lower end of that range. Within 1.5 eV of the Fermi level it is lowest (0.37) at the upper end of that range."]}, "run_times": {"this_property": ["Our DFT code, r²SCAN single point with density of states (10 atoms, 324 k-points, 2,023-point k-mesh for the density of states): 32 s on 16 vCPUs (AMD EPYC)."]}}